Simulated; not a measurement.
{"formula": "Ru2CuAl3", "space_group": "Cmmm", "property": "orbital make-up of the electronic states", "method": {"name": "r²SCAN, with Löwdin's projections of the states", "program": "our DFT code", "known_error": "In our tests on 61 crystals, our DFT code and VASP agreed within 0.05 eV on a centre and 1 point on a share nine times in ten, but another choice of orbitals often changes a share by 10 to 60% of itself, and typically moves a centre by 0.1 eV, or by 0.3 for an early metal's d and 0.7 for a metal's p."}, "notes": ["Our DFT code projects the states on free atoms' orbitals, made orthogonal by Löwdin's method, and our own script averages over energy, so counts and shares are approximate.", "A shell's centre is the mean energy of the middle 80% of its filled states, over all its element's atoms, and its marks are the means around their 10% and 90% points. Its count includes its share of the bonds, so a formally empty shell has one too.", "Energies are from the Fermi level, and states are counted down to −12 eV, or −17 for Al 3p. A shell may have gaps between its marks, so its centre is a mean and needn't be a level. Weight in a distant band can pull a mark far out, and the centre too.", "Densities of states are of both spins, and are converged to about 5%, except beside narrow peaks and in dips. Those at the Fermi level are averaged over about 0.1 eV, so beside a steep edge they take in its tail.", "The rest of the states lies in shells that aren't named, such as most elements' outer s, or in no orbital, as between the atoms. Most metals' empty p shells aren't projected on, so their neighbours' counts and shares take in part of that weight."], "structure": {"cell": {"a": 4.127, "b": 12.504, "c": 3.049}, "sites": [["Ru", "4i", 0, 0.3411, 0], ["Cu", "2a", 0, 0, 0], ["Al", "2c", 0.5, 0, 0.5], ["Al", "4j", 0, 0.1737, 0.5]], "relaxed_in": "r²SCAN", "starting_structure": "a calculated one from the Alexandria database"}, "values": {"filled_shells": {"Ru 4d": {"electrons_per_atom": 7.7, "centre_eV": -2.77, "lower_mark_eV": -5.5, "upper_mark_eV": -1.1}, "Cu 3d": {"electrons_per_atom": 9.7, "centre_eV": -4.06, "lower_mark_eV": -5.2, "upper_mark_eV": -2.9}, "Al 3p": {"electrons_per_atom": 2.1, "centre_eV": -4.42, "lower_mark_eV": -8.0, "upper_mark_eV": -1.5}}, "states_at_the_fermi_level_per_eV_per_atom": 0.32, "mean_states_per_eV_per_atom_in_ranges_from_the_fermi_level": {"−1.5 to 0 eV": 0.45, "−0.3 to 0 eV": 0.23, "0 to 0.3 eV": 0.33, "0 to 1.5 eV": 0.35}, "shares_at_the_fermi_level_percent": {"Ru 4d": 47, "Al 3p": 32, "Cu 3d": 8, "the rest": 13}, "states_at_the_fermi_level_per_eV_per_atom_of_its_element": {"Ru 4d": 0.46, "Cu 3d": 0.15, "Al 3p": 0.2}}, "ground_state": {"method": "r²SCAN", "program": "our DFT code", "energy_above_hull_meV_per_atom": 0, "magnetic_order": "none"}, "notes_on_the_results": {"notes": ["Within 1.5 eV of the Fermi level the density of states, per eV and atom and averaged over about 0.1 eV, is highest (0.95) at −1.15 eV. Within 1.5 eV of the Fermi level it is lowest (0.20) at −0.40 eV."]}, "run_times": {"this_property": ["Our DFT code, r²SCAN single point with density of states (6 atoms, 972 k-points, 6,069-point k-mesh for the density of states): 17 s on 16 vCPUs (AMD EPYC)."]}}